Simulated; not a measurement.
{"series": "dissociative adsorption, as the site's atoms change (reaction: Si₂H₆(g) → SiH₃* + SiH₃*; crystal: Si₀.₇₅Ge₀.₂₅; face: (001)-2×1; cover of the other sites: H; site: the two atoms of one dimer; strain: that of growth on Si)", "what_changes": "the site's atoms", "about": "These values are gathered from the members' own records, and the series may have further members that aren't given here. A pair of members is compared in the methods that have both. The methods disagree on it if two put it in opposite orders, each by more than any stated margin, and it's otherwise too close to tell if one is within that margin. Signs are counted likewise. A percentage is null where the mean size is within the margin. Agreement between methods doesn't show that they're right.", "quantities": [{"quantity": "the barrier from the lowest earlier minimum on the surface to the saddle, in eV", "methods_and_checks": [{"for": ["at the two atoms of one dimer (bare Ge and bare Ge)", "at the two atoms of one dimer (bare Si and bare Si)"], "about": "Plane-wave PAW DFT on slabs in the DFT code, with no zero-point terms. A learned potential proposed the structures, r²SCAN+rVV10 converged them, and any other method is a single point on those. This sort of step missed our check against measurements. Against 3 measured activation energies of hydrides' and HCl's sticking on Si(001) and Ge(001), with zero-point terms added and the lowest of our mechanisms for each, r²SCAN+rVV10 was off by 0.33 eV on average (98% of their mean size), and too low in each. On the same structures the error was 0.26 eV (77%) in HSE06-D3(BJ), 0.21 eV (62%) in rev-vdW-DF2, 0.19 eV (57%) in RPBE. An apparent activation energy of sticking is only a rough measure of the saddle's energy from the gas. RPBE has no dispersion term, so can put a state that dispersion binds, as it does a large adsorbed molecule, far too high. The methods' agreement is therefore also counted without it. A value “on a cluster” is a hybrid's on the slab, corrected to the named method on a cluster that is cut from it, and so isn't independent of that hybrid's."}, {"for": ["at the two atoms of one dimer (bare Si and bare Ge)"], "about": "Plane-wave PAW DFT on slabs in the DFT code, with no zero-point terms. A learned potential proposed the structures, r²SCAN+rVV10 converged them, and any other method is a single point on those. This sort of step missed our check against measurements. Against 3 measured activation energies of hydrides' and HCl's sticking on Si(001) and Ge(001), with zero-point terms added and the lowest of our mechanisms for each, r²SCAN+rVV10 was off by 0.33 eV on average (98% of their mean size), and too low in each. On the same structures the error was 0.26 eV (77%) in HSE06-D3(BJ), 0.21 eV (62%) in rev-vdW-DF2, 0.19 eV (57%) in RPBE. An apparent activation energy of sticking is only a rough measure of the saddle's energy from the gas. RPBE has no dispersion term, so can put a state that dispersion binds, as it does a large adsorbed molecule, far too high. The methods' agreement is therefore also counted without it."}], "members": [{"member": "at the two atoms of one dimer (bare Ge and bare Ge)", "r²SCAN+rVV10": 0.36, "HSE06-D3(BJ)": 0.28, "rev-vdW-DF2": 0.38, "RPBE": 0.65, "ωB97M-V on a cluster": 0.35}, {"member": "at the two atoms of one dimer (bare Si and bare Ge)", "r²SCAN+rVV10": 0.7, "HSE06-D3(BJ)": 0.72, "rev-vdW-DF2": 0.73, "RPBE": 0.74, "ωB97M-V": 0.87}, {"member": "at the two atoms of one dimer (bare Si and bare Si)", "r²SCAN+rVV10": 0.55, "CCSD(T) on a cluster": 0.74, "HSE06-D3(BJ)": 0.61, "rev-vdW-DF2": 0.55, "RPBE": 0.55, "ωB97M-V": 0.77}], "agreement": {"margin": 0.03, "all methods but RPBE and ωB97M-V on a cluster and CCSD(T) on a cluster": {"on_each_member's_sign": {"agree": 3, "disagree": 0}, "on_each_pair's_order": {"agree": 3, "disagree": 0}}, "all methods": {"on_each_member's_sign": {"agree": 3, "disagree": 0}, "on_each_pair's_order": {"agree": 2, "disagree": 1}}, "HSE06-D3(BJ) against r²SCAN+rVV10": {"on_each_member's_sign": {"agree": 3, "disagree": 0}, "on_each_pair's_order": {"agree": 3, "disagree": 0}, "mean_difference": 0.0, "mean_absolute_difference_as_percent_of_the_mean_size": 9.9, "mean_absolute_difference_in_changes_between_members_as_percent_of_their_mean_size": 41.2}, "rev-vdW-DF2 against r²SCAN+rVV10": {"on_each_member's_sign": {"agree": 3, "disagree": 0}, "on_each_pair's_order": {"agree": 3, "disagree": 0}, "mean_difference": 0.0167, "mean_absolute_difference_as_percent_of_the_mean_size": 3.1, "mean_absolute_difference_in_changes_between_members_as_percent_of_their_mean_size": 8.8}, "ωB97M-V against r²SCAN+rVV10": {"on_each_member's_sign": {"agree": 2, "disagree": 0}, "on_each_pair's_order": {"agree": 1, "disagree": 0}, "mean_difference": 0.195, "mean_absolute_difference_as_percent_of_the_mean_size": 31.2, "mean_absolute_difference_in_changes_between_members_as_percent_of_their_mean_size": 33.3}, "RPBE against r²SCAN+rVV10": {"on_each_member's_sign": {"agree": 3, "disagree": 0}, "on_each_pair's_order": {"agree": 2, "disagree": 1}, "mean_difference": 0.11, "mean_absolute_difference_as_percent_of_the_mean_size": 20.5, "mean_absolute_difference_in_changes_between_members_as_percent_of_their_mean_size": 85.3}}}, {"quantity": "the largest rise on the whole way from the reactants to the products, any desorption included, in eV", "methods_and_checks": [{"for": ["at the two atoms of one dimer (bare Ge and bare Ge)", "at the two atoms of one dimer (bare Si and bare Si)"], "about": "Plane-wave PAW DFT on slabs in the DFT code, with no zero-point terms. A learned potential proposed the structures, r²SCAN+rVV10 converged them, and any other method is a single point on those. This sort of step missed our check against measurements. Against 3 measured activation energies of hydrides' and HCl's sticking on Si(001) and Ge(001), with zero-point terms added and the lowest of our mechanisms for each, r²SCAN+rVV10 was off by 0.33 eV on average (98% of their mean size), and too low in each. On the same structures the error was 0.26 eV (77%) in HSE06-D3(BJ), 0.21 eV (62%) in rev-vdW-DF2, 0.19 eV (57%) in RPBE. An apparent activation energy of sticking is only a rough measure of the saddle's energy from the gas. RPBE has no dispersion term, so can put a state that dispersion binds, as it does a large adsorbed molecule, far too high. The methods' agreement is therefore also counted without it. A value “on a cluster” is a hybrid's on the slab, corrected to the named method on a cluster that is cut from it, and so isn't independent of that hybrid's."}, {"for": ["at the two atoms of one dimer (bare Si and bare Ge)"], "about": "Plane-wave PAW DFT on slabs in the DFT code, with no zero-point terms. A learned potential proposed the structures, r²SCAN+rVV10 converged them, and any other method is a single point on those. This sort of step missed our check against measurements. Against 3 measured activation energies of hydrides' and HCl's sticking on Si(001) and Ge(001), with zero-point terms added and the lowest of our mechanisms for each, r²SCAN+rVV10 was off by 0.33 eV on average (98% of their mean size), and too low in each. On the same structures the error was 0.26 eV (77%) in HSE06-D3(BJ), 0.21 eV (62%) in rev-vdW-DF2, 0.19 eV (57%) in RPBE. An apparent activation energy of sticking is only a rough measure of the saddle's energy from the gas. RPBE has no dispersion term, so can put a state that dispersion binds, as it does a large adsorbed molecule, far too high. The methods' agreement is therefore also counted without it."}], "members": [{"member": "at the two atoms of one dimer (bare Ge and bare Ge)", "r²SCAN+rVV10": 0.36, "HSE06-D3(BJ)": 0.28, "rev-vdW-DF2": 0.38, "RPBE": 0.86, "ωB97M-V on a cluster": 0.35}, {"member": "at the two atoms of one dimer (bare Si and bare Ge)", "r²SCAN+rVV10": 0.7, "HSE06-D3(BJ)": 0.72, "rev-vdW-DF2": 0.73, "RPBE": 0.89, "ωB97M-V": 0.87}, {"member": "at the two atoms of one dimer (bare Si and bare Si)", "r²SCAN+rVV10": 0.55, "CCSD(T) on a cluster": 0.74, "HSE06-D3(BJ)": 0.61, "rev-vdW-DF2": 0.55, "RPBE": 0.71, "ωB97M-V": 0.77}], "agreement": {"margin": 0.03, "all methods but RPBE and ωB97M-V on a cluster and CCSD(T) on a cluster": {"on_each_member's_sign": {"agree": 3, "disagree": 0}, "on_each_pair's_order": {"agree": 3, "disagree": 0}}, "all methods": {"on_each_member's_sign": {"agree": 3, "disagree": 0}, "on_each_pair's_order": {"agree": 1, "disagree": 1, "too_close_to_tell": 1}}, "HSE06-D3(BJ) against r²SCAN+rVV10": {"on_each_member's_sign": {"agree": 3, "disagree": 0}, "on_each_pair's_order": {"agree": 3, "disagree": 0}, "mean_difference": 0.0, "mean_absolute_difference_as_percent_of_the_mean_size": 9.9, "mean_absolute_difference_in_changes_between_members_as_percent_of_their_mean_size": 41.2}, "rev-vdW-DF2 against r²SCAN+rVV10": {"on_each_member's_sign": {"agree": 3, "disagree": 0}, "on_each_pair's_order": {"agree": 3, "disagree": 0}, "mean_difference": 0.0167, "mean_absolute_difference_as_percent_of_the_mean_size": 3.1, "mean_absolute_difference_in_changes_between_members_as_percent_of_their_mean_size": 8.8}, "ωB97M-V against r²SCAN+rVV10": {"on_each_member's_sign": {"agree": 2, "disagree": 0}, "on_each_pair's_order": {"agree": 1, "disagree": 0}, "mean_difference": 0.195, "mean_absolute_difference_as_percent_of_the_mean_size": 31.2, "mean_absolute_difference_in_changes_between_members_as_percent_of_their_mean_size": 33.3}, "RPBE against r²SCAN+rVV10": {"on_each_member's_sign": {"agree": 3, "disagree": 0}, "on_each_pair's_order": {"agree": 1, "disagree": 1, "too_close_to_tell": 1}, "mean_difference": 0.283, "mean_absolute_difference_as_percent_of_the_mean_size": 52.8, "mean_absolute_difference_in_changes_between_members_as_percent_of_their_mean_size": 100.0}}}, {"quantity": "the saddle's energy from the gas, in eV", "methods_and_checks": [{"for": ["at the two atoms of one dimer (bare Ge and bare Ge)", "at the two atoms of one dimer (bare Si and bare Si)"], "about": "Plane-wave PAW DFT on slabs in the DFT code, with no zero-point terms. A learned potential proposed the structures, r²SCAN+rVV10 converged them, and any other method is a single point on those. This sort of step missed our check against measurements. Against 3 measured activation energies of hydrides' and HCl's sticking on Si(001) and Ge(001), with zero-point terms added and the lowest of our mechanisms for each, r²SCAN+rVV10 was off by 0.33 eV on average (98% of their mean size), and too low in each. On the same structures the error was 0.26 eV (77%) in HSE06-D3(BJ), 0.21 eV (62%) in rev-vdW-DF2, 0.19 eV (57%) in RPBE. An apparent activation energy of sticking is only a rough measure of the saddle's energy from the gas. RPBE has no dispersion term, so can put a state that dispersion binds, as it does a large adsorbed molecule, far too high. The methods' agreement is therefore also counted without it. A value “on a cluster” is a hybrid's on the slab, corrected to the named method on a cluster that is cut from it, and so isn't independent of that hybrid's."}, {"for": ["at the two atoms of one dimer (bare Si and bare Ge)"], "about": "Plane-wave PAW DFT on slabs in the DFT code, with no zero-point terms. A learned potential proposed the structures, r²SCAN+rVV10 converged them, and any other method is a single point on those. This sort of step missed our check against measurements. Against 3 measured activation energies of hydrides' and HCl's sticking on Si(001) and Ge(001), with zero-point terms added and the lowest of our mechanisms for each, r²SCAN+rVV10 was off by 0.33 eV on average (98% of their mean size), and too low in each. On the same structures the error was 0.26 eV (77%) in HSE06-D3(BJ), 0.21 eV (62%) in rev-vdW-DF2, 0.19 eV (57%) in RPBE. An apparent activation energy of sticking is only a rough measure of the saddle's energy from the gas. RPBE has no dispersion term, so can put a state that dispersion binds, as it does a large adsorbed molecule, far too high. The methods' agreement is therefore also counted without it."}], "members": [{"member": "at the two atoms of one dimer (bare Ge and bare Ge)", "r²SCAN+rVV10": -0.07, "HSE06-D3(BJ)": -0.32, "rev-vdW-DF2": -0.02, "RPBE": 0.86, "ωB97M-V on a cluster": -0.19}, {"member": "at the two atoms of one dimer (bare Si and bare Ge)", "r²SCAN+rVV10": 0.21, "HSE06-D3(BJ)": 0.07, "rev-vdW-DF2": 0.3, "RPBE": 0.89, "ωB97M-V": 0.26}, {"member": "at the two atoms of one dimer (bare Si and bare Si)", "r²SCAN+rVV10": 0.09, "CCSD(T) on a cluster": 0.28, "HSE06-D3(BJ)": -0.03, "rev-vdW-DF2": 0.14, "RPBE": 0.71, "ωB97M-V": 0.19}], "agreement": {"margin": 0.03, "all methods but RPBE and ωB97M-V on a cluster and CCSD(T) on a cluster": {"on_each_member's_sign": {"agree": 1, "disagree": 0, "too_close_to_tell": 2}, "on_each_pair's_order": {"agree": 3, "disagree": 0}}, "all methods": {"on_each_member's_sign": {"agree": 1, "disagree": 1, "too_close_to_tell": 1}, "on_each_pair's_order": {"agree": 1, "disagree": 1, "too_close_to_tell": 1}}, "HSE06-D3(BJ) against r²SCAN+rVV10": {"on_each_member's_sign": {"agree": 2, "disagree": 0, "too_close_to_tell": 1}, "on_each_pair's_order": {"agree": 3, "disagree": 0}, "mean_difference": -0.17, "mean_absolute_difference_as_percent_of_the_mean_size": 137.8, "mean_absolute_difference_in_changes_between_members_as_percent_of_their_mean_size": 46.4}, "rev-vdW-DF2 against r²SCAN+rVV10": {"on_each_member's_sign": {"agree": 2, "disagree": 0, "too_close_to_tell": 1}, "on_each_pair's_order": {"agree": 3, "disagree": 0}, "mean_difference": 0.0633, "mean_absolute_difference_as_percent_of_the_mean_size": 51.4, "mean_absolute_difference_in_changes_between_members_as_percent_of_their_mean_size": 14.3}, "ωB97M-V against r²SCAN+rVV10": {"on_each_member's_sign": {"agree": 2, "disagree": 0}, "on_each_pair's_order": {"agree": 1, "disagree": 0}, "mean_difference": 0.075, "mean_absolute_difference_as_percent_of_the_mean_size": 50.0, "mean_absolute_difference_in_changes_between_members_as_percent_of_their_mean_size": 41.7}, "RPBE against r²SCAN+rVV10": {"on_each_member's_sign": {"agree": 2, "disagree": 1}, "on_each_pair's_order": {"agree": 1, "disagree": 1, "too_close_to_tell": 1}, "mean_difference": 0.743, "mean_absolute_difference_as_percent_of_the_mean_size": 602.7, "mean_absolute_difference_in_changes_between_members_as_percent_of_their_mean_size": 110.7}}}, {"quantity": "the adsorption energy, in eV", "methods_and_checks": [{"for": ["at the two atoms of one dimer (bare Ge and bare Ge)", "at the two atoms of one dimer (bare Si and bare Si)"], "about": "Plane-wave PAW DFT on slabs in the DFT code, with no zero-point terms. A learned potential proposed the structures, r²SCAN+rVV10 converged them, and any other method is a single point on those. This sort of step missed our check against measurements. Against 3 measured activation energies of hydrides' and HCl's sticking on Si(001) and Ge(001), with zero-point terms added and the lowest of our mechanisms for each, r²SCAN+rVV10 was off by 0.33 eV on average (98% of their mean size), and too low in each. On the same structures the error was 0.26 eV (77%) in HSE06-D3(BJ), 0.21 eV (62%) in rev-vdW-DF2, 0.19 eV (57%) in RPBE. An apparent activation energy of sticking is only a rough measure of the saddle's energy from the gas. RPBE has no dispersion term, so can put a state that dispersion binds, as it does a large adsorbed molecule, far too high. The methods' agreement is therefore also counted without it. A value “on a cluster” is a hybrid's on the slab, corrected to the named method on a cluster that is cut from it, and so isn't independent of that hybrid's."}, {"for": ["at the two atoms of one dimer (bare Si and bare Ge)"], "about": "Plane-wave PAW DFT on slabs in the DFT code, with no zero-point terms. A learned potential proposed the structures, r²SCAN+rVV10 converged them, and any other method is a single point on those. This sort of step missed our check against measurements. Against 3 measured activation energies of hydrides' and HCl's sticking on Si(001) and Ge(001), with zero-point terms added and the lowest of our mechanisms for each, r²SCAN+rVV10 was off by 0.33 eV on average (98% of their mean size), and too low in each. On the same structures the error was 0.26 eV (77%) in HSE06-D3(BJ), 0.21 eV (62%) in rev-vdW-DF2, 0.19 eV (57%) in RPBE. An apparent activation energy of sticking is only a rough measure of the saddle's energy from the gas. RPBE has no dispersion term, so can put a state that dispersion binds, as it does a large adsorbed molecule, far too high. The methods' agreement is therefore also counted without it."}], "members": [{"member": "at the two atoms of one dimer (bare Ge and bare Ge)", "r²SCAN+rVV10": -0.43, "HSE06-D3(BJ)": -0.6, "rev-vdW-DF2": -0.4, "RPBE": 0.21, "ωB97M-V on a cluster": -0.54}, {"member": "at the two atoms of one dimer (bare Si and bare Ge)", "r²SCAN+rVV10": -0.49, "HSE06-D3(BJ)": -0.66, "rev-vdW-DF2": -0.43, "RPBE": 0.15, "ωB97M-V": -0.61}, {"member": "at the two atoms of one dimer (bare Si and bare Si)", "r²SCAN+rVV10": -0.45, "CCSD(T) on a cluster": -0.46, "HSE06-D3(BJ)": -0.64, "rev-vdW-DF2": -0.41, "RPBE": 0.16, "ωB97M-V": -0.58}], "agreement": {"margin": 0.03, "all methods but RPBE and ωB97M-V on a cluster and CCSD(T) on a cluster": {"on_each_member's_sign": {"agree": 3, "disagree": 0}, "on_each_pair's_order": {"agree": 0, "disagree": 0, "too_close_to_tell": 3}}, "all methods": {"on_each_member's_sign": {"agree": 0, "disagree": 3}, "on_each_pair's_order": {"agree": 0, "disagree": 0, "too_close_to_tell": 3}}, "HSE06-D3(BJ) against r²SCAN+rVV10": {"on_each_member's_sign": {"agree": 3, "disagree": 0}, "on_each_pair's_order": {"agree": 1, "disagree": 0, "too_close_to_tell": 2}, "mean_difference": -0.177, "mean_absolute_difference_as_percent_of_the_mean_size": 38.7, "mean_absolute_difference_in_changes_between_members_as_percent_of_their_mean_size": 33.3}, "rev-vdW-DF2 against r²SCAN+rVV10": {"on_each_member's_sign": {"agree": 3, "disagree": 0}, "on_each_pair's_order": {"agree": 0, "disagree": 0, "too_close_to_tell": 3}, "mean_difference": 0.0433, "mean_absolute_difference_as_percent_of_the_mean_size": 9.5, "mean_absolute_difference_in_changes_between_members_as_percent_of_their_mean_size": 50.0}, "ωB97M-V against r²SCAN+rVV10": {"on_each_member's_sign": {"agree": 2, "disagree": 0}, "on_each_pair's_order": {"agree": 0, "disagree": 0, "too_close_to_tell": 1}, "mean_difference": -0.125, "mean_absolute_difference_as_percent_of_the_mean_size": 26.6, "mean_absolute_difference_in_changes_between_members_as_percent_of_their_mean_size": 25.0}, "RPBE against r²SCAN+rVV10": {"on_each_member's_sign": {"agree": 0, "disagree": 3}, "on_each_pair's_order": {"agree": 1, "disagree": 0, "too_close_to_tell": 2}, "mean_difference": 0.63, "mean_absolute_difference_as_percent_of_the_mean_size": 138.0, "mean_absolute_difference_in_changes_between_members_as_percent_of_their_mean_size": 50.0}}}, {"quantity": "the reaction energy, in eV", "methods_and_checks": [{"for": ["at the two atoms of one dimer (bare Ge and bare Ge)", "at the two atoms of one dimer (bare Si and bare Si)"], "about": "Plane-wave PAW DFT on slabs in the DFT code, with no zero-point terms. A learned potential proposed the structures, r²SCAN+rVV10 converged them, and any other method is a single point on those. This sort of step missed our check against measurements. Against 3 measured activation energies of hydrides' and HCl's sticking on Si(001) and Ge(001), with zero-point terms added and the lowest of our mechanisms for each, r²SCAN+rVV10 was off by 0.33 eV on average (98% of their mean size), and too low in each. On the same structures the error was 0.26 eV (77%) in HSE06-D3(BJ), 0.21 eV (62%) in rev-vdW-DF2, 0.19 eV (57%) in RPBE. An apparent activation energy of sticking is only a rough measure of the saddle's energy from the gas. RPBE has no dispersion term, so can put a state that dispersion binds, as it does a large adsorbed molecule, far too high. The methods' agreement is therefore also counted without it. A value “on a cluster” is a hybrid's on the slab, corrected to the named method on a cluster that is cut from it, and so isn't independent of that hybrid's."}, {"for": ["at the two atoms of one dimer (bare Si and bare Ge)"], "about": "Plane-wave PAW DFT on slabs in the DFT code, with no zero-point terms. A learned potential proposed the structures, r²SCAN+rVV10 converged them, and any other method is a single point on those. This sort of step missed our check against measurements. Against 3 measured activation energies of hydrides' and HCl's sticking on Si(001) and Ge(001), with zero-point terms added and the lowest of our mechanisms for each, r²SCAN+rVV10 was off by 0.33 eV on average (98% of their mean size), and too low in each. On the same structures the error was 0.26 eV (77%) in HSE06-D3(BJ), 0.21 eV (62%) in rev-vdW-DF2, 0.19 eV (57%) in RPBE. An apparent activation energy of sticking is only a rough measure of the saddle's energy from the gas. RPBE has no dispersion term, so can put a state that dispersion binds, as it does a large adsorbed molecule, far too high. The methods' agreement is therefore also counted without it."}], "members": [{"member": "at the two atoms of one dimer (bare Ge and bare Ge)", "r²SCAN+rVV10": -2.22, "HSE06-D3(BJ)": -2.42, "rev-vdW-DF2": -1.9, "RPBE": -1.28, "ωB97M-V on a cluster": -2.39}, {"member": "at the two atoms of one dimer (bare Si and bare Ge)", "r²SCAN+rVV10": -2.39, "HSE06-D3(BJ)": -2.59, "rev-vdW-DF2": -2.12, "RPBE": -1.51, "ωB97M-V": -2.54}, {"member": "at the two atoms of one dimer (bare Si and bare Si)", "r²SCAN+rVV10": -2.65, "CCSD(T) on a cluster": -2.75, "HSE06-D3(BJ)": -2.85, "rev-vdW-DF2": -2.45, "RPBE": -1.85, "ωB97M-V": -2.78}], "agreement": {"margin": 0.03, "all methods but RPBE and ωB97M-V on a cluster and CCSD(T) on a cluster": {"on_each_member's_sign": {"agree": 3, "disagree": 0}, "on_each_pair's_order": {"agree": 3, "disagree": 0}}, "all methods": {"on_each_member's_sign": {"agree": 3, "disagree": 0}, "on_each_pair's_order": {"agree": 3, "disagree": 0}}, "HSE06-D3(BJ) against r²SCAN+rVV10": {"on_each_member's_sign": {"agree": 3, "disagree": 0}, "on_each_pair's_order": {"agree": 3, "disagree": 0}, "mean_difference": -0.2, "mean_absolute_difference_as_percent_of_the_mean_size": 8.3, "mean_absolute_difference_in_changes_between_members_as_percent_of_their_mean_size": 0.0}, "rev-vdW-DF2 against r²SCAN+rVV10": {"on_each_member's_sign": {"agree": 3, "disagree": 0}, "on_each_pair's_order": {"agree": 3, "disagree": 0}, "mean_difference": 0.263, "mean_absolute_difference_as_percent_of_the_mean_size": 10.9, "mean_absolute_difference_in_changes_between_members_as_percent_of_their_mean_size": 27.9}, "ωB97M-V against r²SCAN+rVV10": {"on_each_member's_sign": {"agree": 2, "disagree": 0}, "on_each_pair's_order": {"agree": 1, "disagree": 0}, "mean_difference": -0.14, "mean_absolute_difference_as_percent_of_the_mean_size": 5.6, "mean_absolute_difference_in_changes_between_members_as_percent_of_their_mean_size": 7.7}, "RPBE against r²SCAN+rVV10": {"on_each_member's_sign": {"agree": 3, "disagree": 0}, "on_each_pair's_order": {"agree": 3, "disagree": 0}, "mean_difference": 0.873, "mean_absolute_difference_as_percent_of_the_mean_size": 36.1, "mean_absolute_difference_in_changes_between_members_as_percent_of_their_mean_size": 32.6}}}]}